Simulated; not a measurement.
{"film": "amorphous In–Ga–Zn oxide (In:Ga:Zn = 2:1:1)", "defect": "one added H", "method": "Plane-wave PAW DFT in VASP 6.6.1, with the potentials In_d, Ga_d_GW, Zn, O and H, at 450 eV, in a periodic amorphous cell of about 72 metal atoms, made self-consistent at the one k-point (¼, ¼, ¼). Each run begins with a rough one in PBEsol, which in a charged cell gives a BRMIX warning, as it starts from neutral atoms. Every run is a single point at a structure that r²SCAN relaxed in our DFT code, in a cell that a learned potential had quenched. A defect's structure is a minimum from a search about one site. It needn't be the lowest there, nor its charge the stable one. The cell has one defect for about 100 O, and a uniform background cancels any charge. Its O are matched to the perfect film's by the least movement, which also names any vacant site, and a distance from the defect is from the nearest of that site and its H. r²SCAN and LAK are meta-GGAs, and HSE06 is a screened hybrid. A quadrupole coupling, as NMR sees it, is C_Q = eQV_zz/h, where V_zz is the largest principal value in size of the electric field gradient at the nucleus, with the atoms at rest and no spin. η is that tensor's asymmetry, from 0 to 1, and near 1 the sign of C_Q means little. Q is 2.85783 for ²H, −25.58 for ¹⁷O, 772 for ¹¹⁵In, 107 for ⁷¹Ga and 122 for ⁶⁷Zn, in mb (Pyykkö, Mol. Phys. 116, 1328, 2018), the last good to 8%. The cores are frozen, so their polarisation is left out. The atoms described are any H, any hydroxyl's O, the nearest metal to any H on metal and, where electrons are trapped, the nearby metal or pair of metals whose spheres gain most s electrons in r²SCAN. Beside an H, those must also match the metals that hold the electrons in our DFT code. If that leaves no O or no metal, the most changed one is added, which is that within 4 Å whose 1s level the defect moves most, up or down. In, Ga and Zn count as bonded to O within 2.65, 2.35 and 2.5 Å, and to H within 2.45, 2.2 and 2.25, and H to O within 1.3.", "film's_making": "The film is modelled by 8 cubic, periodic and stoichiometric cells of 171 atoms, with no surface and no hydrogen of their own. A learned potential cooled each from a melt, at 10 K/ps from 1,900 to 700 K, at no pressure. r²SCAN relaxed the cells to zero pressure, though a cube keeps a shear stress of about 1 GPa, and aged them: it put a vacancy (neutral, and +2) or a proton at each O, or a hydride beside each metal atom, relaxed, undid that and relaxed again, and kept any form that was over 0.04 eV lower with no O–O or metal–metal bond. A wider search can still find lower ones. A sputtered or ALD film isn't made so, and its structure may differ.", "known_errors": "Against PySCF's r²SCAN with all electrons in 11 small molecules, the gradients at In, Ga and Zn were on average 10 to 12% too small with the usual potentials, and 2 to 4% with semicore ones, which free the next s and p shells. With either they were about 4% too small at O, and 3% too large at H. In four cells of amorphous InGaZnO₄, semicore potentials raised In's by 10%, Ga's by 9% and Zn's by 4%. No value here is corrected for that. In five defects' cells with the usual potentials, a cutoff of 600 eV or four k-points moved an element's in r²SCAN by under 1% on average. No larger cell was tried, and no second code has repeated a film.", "lab_check": "Against seven measured couplings of Zn, Ga and O in crystalline oxides and hydroxides, r²SCAN's median miss was 20%, which misses our bar of 15%, LAK's 20% and HSE06's 18%. r²SCAN's were 20 to 26% too small at three Ga, 43% at the one Zn, and up to 17% too large at three O. With semicore potentials, which we tried afterwards, its median miss was 18%. We found none at In or H, or in a film.", "series": "Quadrupole couplings: added H atoms in amorphous In–Ga–Zn oxide (In:Ga:Zn = 2:1:1)", "cell": {"name": "cell 7, site 160", "atoms_with_no_defect": "In36 Ga18 Zn18 O99", "side_Å": 13.11, "film's_density_g/cm³": 6.1}, "charge": "−1", "hydrogen_is": "a hydroxyl", "atoms_within_4_Å_of_the_defect_or_described_below,_by_their_numbers_in_this_cell,_xyz_in_Å": "H 171: 0.00 0.00 0.00; O 141: -0.50 0.82 0.16; O 113: 1.27 -1.59 -0.26; Ga 41: 0.32 2.19 -0.91; O 98: -1.70 -1.27 -1.31; Zn 65: -0.17 1.65 1.98; Ga 52: -0.29 -2.41 -0.91; Ga 46: 2.26 -0.19 -1.27; O 143: 2.49 0.49 0.58; In 19: -2.82 0.43 0.17; O 169: 1.55 1.40 -1.98; In 26: 2.24 -1.14 1.88; O 77: -1.05 1.59 -2.60; O 160: 1.25 2.91 0.68; O 157: -2.23 1.68 1.86; O 115: -0.87 -3.21 0.63; O 82: -3.05 -0.86 1.81; O 156: 2.02 -1.27 -2.83; In 11: -1.98 -0.23 -3.22; O 127: 1.09 1.39 3.38; Ga 42: 3.03 2.22 0.91; Ga 40: -4.83 1.42 -1.47", "about_this_form": ["This form is a minimum in r²SCAN, but not in HSE06. Relaxing it in HSE06 in our DFT code led to another structure, with a move of 0.7 Å. All values here, HSE06's included, are at r²SCAN's structure.", "Its H is bonded as at charge +1, and metals nearby trap the two further electrons. Except in Ga-rich films with no In, such forms nearly always lie over their site's form at +1 in HSE06, even with the Fermi level at the conduction edge.", "The film doesn't go back once this defect is undone, so its changes include a lasting rearrangement."], "nuclei": [{"nucleus": "²H of atom 171", "is": "a hydroxyl's H", "neighbours_(and_how_many_O_each_metal_has)": "nearest O at 0.975 and 2.05 Å; its O has Ga at 1.92 Å (5 O), Zn at 2.03 Å (5 O), In at 2.35 Å (4 O)", "C_Q_MHz": {"r²SCAN": 0.265, "LAK": 0.264, "HSE06": 0.266}, "η": {"r²SCAN": 0.05, "LAK": 0.05, "HSE06": 0.05}}, {"nucleus": "¹⁷O of atom 141", "is": "a hydroxyl's O", "neighbours_(and_how_many_O_each_metal_has)": "Ga at 1.92 Å (5 O), Zn at 2.03 Å (5 O), In at 2.35 Å (4 O); H at 0.975 Å", "from_the_defect_Å": 0.98, "in_the_perfect_film": "Ga at 1.82 Å (4 O), Zn at 1.87 Å (5 O), In at 2.04 Å (5 O)", "moved_from_there_Å": 0.68, "in_the_perfect_film_in_r²SCAN": {"C_Q_MHz": 4.63, "η": 0.09}, "C_Q_MHz": {"r²SCAN": -5.98, "LAK": -6.24, "HSE06": -5.99}, "η": {"r²SCAN": 0.43, "LAK": 0.4, "HSE06": 0.45}}, {"nucleus": "¹¹⁵In of atom 19", "is": "a metal with a share of the trapped electrons", "neighbours": "O at 2.10, 2.18, 2.35 and 2.52 Å; nearest metal Ga at 2.77 Å", "from_the_defect_Å": 2.86, "in_the_perfect_film": "O at 2.02, 2.04, 2.11, 2.16 and 2.45 Å; nearest metal Ga at 3.09 Å", "moved_from_there_Å": 0.46, "s_electrons_gained_in_r²SCAN": 0.15, "in_the_perfect_film_in_r²SCAN": {"C_Q_MHz": -234, "η": 0.38}, "C_Q_MHz": {"r²SCAN": -404, "LAK": -411, "HSE06": -430}, "η": {"r²SCAN": 0.39, "LAK": 0.38, "HSE06": 0.38}}, {"nucleus": "⁷¹Ga of atom 40", "is": "a metal with a share of the trapped electrons", "neighbours": "O at 1.85, 1.85 and 1.97 Å; nearest metal In at 2.77 Å", "from_the_defect_Å": 5.24, "in_the_perfect_film": "O at 1.83, 1.84, 1.84 and 1.90 Å; nearest metal In at 3.19 Å", "moved_from_there_Å": 0.37, "s_electrons_gained_in_r²SCAN": 0.05, "in_the_perfect_film_in_r²SCAN": {"C_Q_MHz": 18.5, "η": 0.88}, "C_Q_MHz": {"r²SCAN": 16.5, "LAK": 17.4, "HSE06": 17.1}, "η": {"r²SCAN": 0.7, "LAK": 0.77, "HSE06": 0.68}}], "other_atoms_within_4_Å": {"columns": "the atom (and its neighbours), its distance from the defect in Å, C_Q in MHz in the perfect film in r²SCAN, the same here in r²SCAN, LAK and HSE06, and η here in r²SCAN", "rows": ["O 113 (InGa2Zn) 2.05 2.96 2.18 2.01 2.29 0.95", "Ga 41 (5 O, was 4 O) 2.39 -24.0 22.3 22.4 23.1 0.79", "O 98 (In2GaZn) 2.49 -2.68 -2.95 -2.78 -3.06 0.08", "Zn 65 (5 O) 2.59 -36.3 -25.5 -25.9 -26.9 0.63", "Ga 52 (4 O) 2.59 7.2 -7.5 -7.5 -7.9 0.47", "Ga 46 (5 O) 2.60 -8.6 -5.2 -5.1 -5.3 0.74", "O 143 (InGa2, was InGa2Zn) 2.60 4.30 5.69 5.31 5.87 0.40", "O 169 (Ga3) 2.87 5.86 4.79 4.48 5.01 0.53", "In 26 (5 O) 3.14 88 -154 -152 -162 0.51", "O 77 (In2Ga2, was In3Ga) 3.23 2.72 -2.99 -2.84 -3.15 0.23", "O 160 (Ga3Zn, was Ga2Zn) 3.24 -4.18 4.70 4.49 4.79 0.20", "O 157 (In3Zn, was InGaZn) 3.36 6.09 -0.88 -0.95 -0.84 0.51", "O 115 (In2Ga) 3.39 4.64 4.46 4.05 4.74 0.28", "O 82 (In3) 3.65 5.91 4.84 4.41 5.14 0.32", "O 156 (Ga2Zn) 3.71 3.70 3.58 -3.36 -3.74 1.00", "In 11 (5 O) 3.79 150 77 75 82 0.61", "O 127 (In2Zn) 3.81 4.33 5.18 4.82 5.40 0.62", "Ga 42 (4 O) 3.86 19.2 20.6 20.5 21.2 0.95"]}, "run_times": ["r²SCAN ground state, with core levels and field gradients, in VASP, 2 runs (171 to 172 atoms): 644 to 762 s each on 16 vCPUs (Intel Xeon).", "LAK ground state, with core levels and field gradients, in VASP (172 atoms): 1,202 s on 16 vCPUs (AMD EPYC).", "HSE06 ground state, with core levels and field gradients, in VASP (172 atoms): 3,784 s on 16 vCPUs (AMD EPYC)."]}